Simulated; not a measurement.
{"series": "Ni adatoms on metals' bcc (211) faces", "what_changes": "the substrate's metal", "about": "These values are gathered from the members' own records, and the series may have further members that aren't given here. A pair of members is compared in the methods that have both. The methods disagree on it if two put it in opposite orders, each by more than any stated margin, and it's otherwise too close to tell if one is within that margin. Signs are counted likewise. A percentage is null where the mean size is within the margin. Agreement between methods doesn't show that they're right.", "quantities": [{"quantity": "barrier for hopping, in the easiest direction, in eV", "methods_and_checks": ["Plane-wave PAW in the DFT code. Sites and paths were searched on a learned potential that was corrected to each member's first method, and were converged in every semilocal one, while any hybrid's values are single points. A barrier for hopping is the highest saddle on the lowest route that was found from the adatom's lowest site to a copy of it, less that site's energy. On flat faces, mostly of metals, r²SCAN+rVV10's barriers have a median error of 26% against 87 measurements, which misses our mark of 20%."], "members": [{"member": "Mo(211)", "note": "Its own record lists a doubt.", "r²SCAN+rVV10": 0.48, "PBEsol": 0.443, "RPBE": 0.382}, {"member": "W(211)", "note": "Its own record lists a doubt.", "PBEsol": 0.501, "r²SCAN+rVV10": 0.522, "RPBE": 0.434}], "agreement": {"margin": 0.02, "all methods": {"on_each_member's_sign": {"agree": 2, "disagree": 0}, "on_each_pair's_order": {"agree": 1, "disagree": 0}}, "PBEsol against r²SCAN+rVV10": {"on_each_member's_sign": {"agree": 2, "disagree": 0}, "on_each_pair's_order": {"agree": 1, "disagree": 0}, "mean_difference": -0.029, "mean_absolute_difference_as_percent_of_the_mean_size": 5.8, "mean_absolute_difference_in_changes_between_members_as_percent_of_their_mean_size": 38.1}, "RPBE against r²SCAN+rVV10": {"on_each_member's_sign": {"agree": 2, "disagree": 0}, "on_each_pair's_order": {"agree": 1, "disagree": 0}, "mean_difference": -0.093, "mean_absolute_difference_as_percent_of_the_mean_size": 18.6, "mean_absolute_difference_in_changes_between_members_as_percent_of_their_mean_size": 23.8}}}, {"quantity": "barrier for hopping, in any other direction, in eV", "methods_and_checks": ["Plane-wave PAW in the DFT code. Sites and paths were searched on a learned potential that was corrected to each member's first method, and were converged in every semilocal one, while any hybrid's values are single points. A barrier for hopping is the highest saddle on the lowest route that was found from the adatom's lowest site to a copy of it, less that site's energy. On flat faces, mostly of metals, r²SCAN+rVV10's barriers have a median error of 26% against 87 measurements, which misses our mark of 20%."], "members": [{"member": "Mo(211)", "note": "Its own record lists a doubt.", "r²SCAN+rVV10": 1.449, "PBEsol": 1.443, "RPBE": 1.174}, {"member": "W(211)", "note": "Its own record lists a doubt.", "PBEsol": 1.287, "r²SCAN+rVV10": 1.256, "RPBE": 0.996}], "agreement": {"margin": 0.02, "all methods": {"on_each_member's_sign": {"agree": 2, "disagree": 0}, "on_each_pair's_order": {"agree": 1, "disagree": 0}}, "PBEsol against r²SCAN+rVV10": {"on_each_member's_sign": {"agree": 2, "disagree": 0}, "on_each_pair's_order": {"agree": 1, "disagree": 0}, "mean_difference": 0.0125, "mean_absolute_difference_as_percent_of_the_mean_size": 1.4, "mean_absolute_difference_in_changes_between_members_as_percent_of_their_mean_size": 19.2}, "RPBE against r²SCAN+rVV10": {"on_each_member's_sign": {"agree": 2, "disagree": 0}, "on_each_pair's_order": {"agree": 1, "disagree": 0}, "mean_difference": -0.268, "mean_absolute_difference_as_percent_of_the_mean_size": 19.8, "mean_absolute_difference_in_changes_between_members_as_percent_of_their_mean_size": 7.8}}}, {"quantity": "adsorption energy, in eV", "methods_and_checks": ["Plane-wave PAW in the DFT code. Sites and paths were searched on a learned potential that was corrected to each member's first method, and were converged in every semilocal one, while any hybrid's values are single points. An adsorption energy is from the clean slab and the free atom, and is negative where the atom binds. Against 26 measured adsorption energies of metal atoms, nearly all on metals, r²SCAN+rVV10's median error is 26% (0.53 eV; always guessing the measured median gives 15%), and it binds too strongly in 21. That misses our mark of 10%."], "members": [{"member": "Mo(211)", "note": "Its own record lists a doubt.", "r²SCAN+rVV10": -4.862, "PBEsol": -5.606, "RPBE": -4.385}, {"member": "W(211)", "note": "Its own record lists a doubt.", "PBEsol": -5.786, "r²SCAN+rVV10": -5.062, "RPBE": -4.558}], "agreement": {"margin": 0.02, "all methods": {"on_each_member's_sign": {"agree": 2, "disagree": 0}, "on_each_pair's_order": {"agree": 1, "disagree": 0}}, "PBEsol against r²SCAN+rVV10": {"on_each_member's_sign": {"agree": 2, "disagree": 0}, "on_each_pair's_order": {"agree": 1, "disagree": 0}, "mean_difference": -0.734, "mean_absolute_difference_as_percent_of_the_mean_size": 14.8, "mean_absolute_difference_in_changes_between_members_as_percent_of_their_mean_size": 10.0}, "RPBE against r²SCAN+rVV10": {"on_each_member's_sign": {"agree": 2, "disagree": 0}, "on_each_pair's_order": {"agree": 1, "disagree": 0}, "mean_difference": 0.491, "mean_absolute_difference_as_percent_of_the_mean_size": 9.9, "mean_absolute_difference_in_changes_between_members_as_percent_of_their_mean_size": 13.5}}}]}